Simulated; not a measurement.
{"formula": "TiCoRhPt", "space_group": "Pmmm", "property": "magnetic ground state among collinear orders", "method": {"name": "r²SCAN", "program": "dft", "known_error": "On metals of V to Ni other than oxides and halides in our tests, it told rightly whether a magnet has a net moment or is an antiferromagnet in 82 of 96, made strong magnets' net moments 14% too large on average, and gave moments to 13 of 22 that have no magnetic order. Its competing phases and elements may have used any of our builds. Put on one zero, their energies agreed within 0.13 meV per atom in nine of ten, but about one magnetic run in fifty ended in another state."}, "notes": ["The moments are spins alone, and a site's is that within a sphere whose radius is about 0.4 of its atom's shortest bond.", "The values with spin–orbit coupling rest on a further run, with no atom moved and the spins started along c. All the others leave it out.", "Moments that are too large can reverse the polarisation's sign, as they do in iron.", "In our tests r²SCAN made most magnetic metals' net moments too large, a few by over half. A weak moment can be several times too large, and even a large one may not be real."], "caution": "Some of these results are doubtful; see the notes after them.", "values": {"magnetic_order": "ferromagnetic", "kind_of_order_is_decided_in_this_method": true, "net_moment_μB_per_formula_unit": 1.66, "magnetisation_T": 0.35, "site_moments_μB": {"Ti": -0.36, "Co": 1.84, "Rh": 0.34, "Pt": 0.08}, "spin_polarisation_at_fermi_level_percent": -61, "with_spin_orbit": {"sizes_of_spin_moments_μB": {"Ti": 0.35, "Co": 1.83, "Rh": 0.33}, "net_spin_moment_μB_per_formula_unit": 1.65}, "without_it_on_the_same_k_points": {"sizes_of_spin_moments_μB": {"Ti": 0.36, "Co": 1.84, "Rh": 0.34}, "net_spin_moment_μB_per_formula_unit": 1.66}, "list_of_orders": [{"order": "parallel spins", "energy_meV_per_magnetic_atom": 0}, {"order": "spins opposed in none of the Co–Co pairs at 3.69 Å and all at 3.86 Å", "energy_meV_per_magnetic_atom": 12.2}, {"order": "spins opposed in none of the Co–Co pairs at 3.69 Å and half at 3.86 Å", "energy_meV_per_magnetic_atom": 25}, {"order": "spins opposed in none of the Co–Co pairs at 3.69 Å and 1/4 at 3.86 Å", "energy_meV_per_magnetic_atom": 26}, {"order": "spins opposed in all of the Co–Co pairs at 3.69 Å and none at 3.86 Å", "energy_meV_per_magnetic_atom": 58}]}, "structure": {"cell": {"a": 3.686, "b": 3.873, "c": 3.857}, "sites": [["Ti", "1a", 0, 0, 0], ["Co", "1g", 0, 0.5, 0.5], ["Rh", "1f", 0.5, 0.5, 0], ["Pt", "1d", 0.5, 0, 0.5]], "relaxed_in": "r²SCAN", "starting_structure": "a calculated one from the Alexandria database"}, "ground_state": {"method": "r²SCAN", "program": "dft", "energy_above_hull_meV_per_atom": 0}, "notes_on_the_results": {"notes": ["By their coarse meshes of k-points, the list's energies can be several meV off.", "The polarisation is averaged over about 0.1 eV, and is negative since it favours the minority spin.", "The opposed moments on Ti are too small to count in the order's name, and over 0.5 μB they would make it ferrimagnetic.", "This is the lowest state found from 11 collinear starts. The list's distances and energies, per Co, are from rougher runs with fewer k-points, on the structure relaxed from parallel spins. With the two compared states relaxed and with the full k-points, the best other state lies 9.5 meV per Co higher. The list leaves out further states, from +70 up."]}}